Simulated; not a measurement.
{"formula": "Ag2InGaS4", "space_group": "I-4", "property": "point defect", "of": {"defect": "In vacancy"}, "method": {"name": "r²SCAN supercell at one k-point, searched from several starting structures in PBEsol, corrected for its size, and set against HSE06's band edges", "program": "VASP 6.6.1, with our DFT code for the band edges and the permittivity, and pydefect 0.10.1 for the correction", "known_error": "This sort of defect wasn't checked systematically, but donors' levels deeper than 0.1 eV were 0.4 eV from measured ones on average, and anion vacancies' 0.6 eV; formation energies were 0.5 eV off for Schottky and Frenkel pairs, nearly all in halides, and a like calculation of neutral oxygen vacancies was 0.8 eV off."}, "notes": ["Charges from +3 to −3 were calculated, in a supercell of 48 atoms whose images lie 10.7 Å apart. There, at one mean-value k-point, away from Γ, VASP relaxed 40 defect structures with PBEsol, and then, with r²SCAN, the best at each charge that the defect held. A relaxation stops, often at its first step in the second functional, once it is predicted to gain under 4 meV more in the first or 8 meV in the second, and that gain is counted. One that runs out of steps may have up to 50 meV left. The size correction (after Kumagai and Oba) uses a static permittivity of 9.3 to 9.5 by axis.", "The remaining notes are on the crystal's structure and ground state.", "r²SCAN puts Cu's and Ag's filled d levels too high, so such a compound's gap is typically 0.6 to 1.1 eV too narrow, and can close."], "caution": "Some of these results are doubtful; see the notes after them.", "values": {"host_band_gap_eV": 1.83, "stable_charges": [3, 2, 1, -1, -2, -3], "further_charges_may_be_stable": true, "transition_levels": [{"charges": "+3/+2", "above_valence_band_eV": 0.04, "below_conduction_band_eV": 1.79}, {"charges": "+2/+1", "above_valence_band_eV": 0.15, "below_conduction_band_eV": 1.68}, {"charges": "+1/-1", "above_valence_band_eV": null, "below_conduction_band_eV": null}, {"charges": "-1/-2", "above_valence_band_eV": null, "below_conduction_band_eV": null}, {"charges": "-2/-3", "above_valence_band_eV": 1.54, "below_conduction_band_eV": 0.29}], "formation_energy_with_fermi_level_at_valence_band_top_eV": {"+3": 1.58, "+2": 1.62, "+1": 1.77, "0": 2.92, "-1": null, "-2": 4.44, "-3": 5.99}, "formation_energy_with_fermi_level_in_mid_gap_eV": null, "growth_for_these_energies": {"favours_the_defect": "most", "chemical_potentials_from_elements_at_0_K_eV": {"In": -2.06}, "in_equilibrium_with": ["solid AgInS₂ from the Materials Project", "solid AgS₂ (structure by analogy)"]}, "opposite_growth": {"chemical_potentials_from_elements_at_0_K_eV": {"In": -0.93}, "in_equilibrium_with": ["elemental Ag", "solid AgInS₂ from the Materials Project", "solid AgIn₅S₈ from the Materials Project"], "adds_to_formation_energy_eV": 1.13}, "unpaired_electrons": {"+3": 0, "+2": 1, "+1": 0, "-1": 2, "-2": 1, "-3": 0}}, "structure": {"cell": {"a": 5.823, "c": 10.873}, "sites": [["Ag", "2a", 0, 0, 0], ["Ag", "2c", 0, 0.5, 0.25], ["In", "2b", 0, 0, 0.5], ["Ga", "2d", 0, 0.5, 0.75], ["S", "8g", 0.2244, 0.2653, 0.6316]], "relaxed_in": "r²SCAN", "starting_structure": "a calculated one from the Materials Project"}, "ground_state": {"method": "r²SCAN", "program": "our DFT code", "energy_above_hull_meV_per_atom": 0, "magnetic_order": "none"}, "notes_on_the_results": {"notes": ["Aligned by the mean electrostatic potential, HSE06's valence-band top lies 0.48 eV below r²SCAN's, and its conduction-band bottom 0.20 eV above r²SCAN's, whose gap is 1.15 eV with the supercell's settings. Unless it is said below, a deep level stays put while those edges move, so its depth changes by that edge's shift.", "It isn't clear whether one of its orbitals shifts with a band edge from r²SCAN to HSE06, which leaves its level (−1/−2) unsettled.", "At a charge of −3, its 4 nearest S (at first 2.48 Å away) move about 0.2 Å inwards. At a charge of −2, with one unpaired electron and 43% of the atoms' spin on four S, its 4 nearest S (at first 2.48 Å away) move about 0.2 Å inwards. At a charge of −1, with two unpaired electrons and 45% of the atoms' spin on four S and one Ag, its 4 nearest S (at first 2.48 Å away) move about 0.15 Å inwards. At a charge of +1, one S atom nearby moves 2.2 Å, into the empty site, and then has 2 S at 2.05 to 2.13 Å. At a charge of +2, with one unpaired electron and 57% of the atoms' spin on two S, one S atom nearby moves 2.4 Å, into the empty site, and then has 2 S at 2.05 to 2.11 Å.", "At a charge of −2 the defect can capture a hole from the valence-band top, which frees 1.12 eV. Its luminescence isn't settled, since its level (−1/−2) turns on whether one of its orbitals moves with a band edge, which is in doubt, so these numbers are only for information. The atoms then move, by 2.4 amu^½ Å in mass-weighted distance, and give 0.12 eV to phonons, so the emission peaks at 1.00 eV. Of that relaxation, 0.07 eV is the correction for the cell's size, mostly for the ions' polarisation beyond it. The motion and its forces are only those within the cell. They relax too little within the cell for the phonons' energy to be told from noise, but by a classical estimate the band is 0.18 eV wide at half its height at 300 K. As it came, that energy is 27 meV, for a Huang–Rhys factor of 4.4, which is only for information. The two states' parabolas cross 2.1 eV up, which is the classical barrier to capture without light. Any error in HSE06's gap passes into these energies.", "At a charge of +1, 0, −1, −2 and −3 at least one starting structure didn't settle, or rearranged the whole cell, and is left out. At a charge of −1 or above, the vacancy's holes can bond the anions around it in many ways. So further starting structures brought those anions together, or moved one towards the empty site. The most promising new structures, if any, were also relaxed in r²SCAN, and count where it finds them clearly lower. A still lower one isn't ruled out. That near the valence-band top, and at so high a charge, (+3/+2) and (+2/+1) may not lie in the gap at all, given the error of the correction for the cell's size. That near the conduction-band bottom, and at so high a charge, (−2/−3) may not lie in the gap at all, given the error of the correction for the cell's size.", "With the Fermi level at the conduction-band bottom, Ag on In's site and a distant vacancy of Ag together cost 1.3 eV less, so there this vacancy may turn into such a pair.", "These numbers aren't settled, and are only for information. With the Fermi level at the valence-band top, the formation energy came out at 3.33 eV at a charge of −1. Counted from the valence-band top, the runs put the level (+1/−1) at 0.78 eV and the level (−1/−2) at 1.12 eV. In mid-gap the formation energy came out at 2.41 eV.", "The size correction reaches 2.7 eV, so the energy at a charge of −3 is less sure. The level (+3/+2) lies inside r²SCAN's own valence band, and would leave the gap if it moved with that edge to HSE06's. The level (+2/+1) lies inside r²SCAN's own valence band, and would leave the gap if it moved with that edge to HSE06's. The depth of the level (−2/−3) is nearly all the valence-band top's move to HSE06's and the size correction, so it may in truth be shallow. The charge +2 is stable by only 0.05 eV, which is within this method's error, so it may not be stable at all. Its structure at a charge of +3 isn't described here, and may differ by bonds that are broken or made. Each charge's spin was chosen at a k-point that splits degenerate levels, and in PBEsol unless another came close there, so a higher one may be the true one. Only the nearest neighbours are listed, so longer bonds may be left out."]}, "run_times": {"this_property": ["Our DFT code, r²SCAN single point (8 atoms, 4×4×4 k-mesh): 6 s on 4 vCPUs (AMD EPYC).", "Our DFT code, HSE06 single point (8 atoms, 75 k-points): 30 s on 16 vCPUs (AMD EPYC).", "Our DFT code, r²SCAN single point with band energies (8 atoms, 5×5×5 k-mesh, bands at 4 k-points): 7 s on 4 vCPUs (AMD EPYC).", "Our DFT code, r²SCAN DFPT Γ-point phonons, permittivity and Born charges with their ground state (8 atoms, 128 k-points, 9×9×9 k-mesh for the density and further k-points of its own for the field's response): 80 s on 16 vCPUs (AMD EPYC).", "pydefect, finite-size charge corrections, 55 runs: 2 to 4 s each on 4 vCPUs, summing to 2.3 min.", "Its runs, timed or not, include those on the perfect crystal, and any on an element, but not those behind its hull of competing phases."]}}